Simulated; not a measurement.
{"formula": "K4BaGe3O9", "space_group": "C2", "property": "elastic stiffness", "method": {"name": "r²SCAN, from the stresses under strains of about 1% with the atoms relaxed, at 0 K", "program": "dft", "known_error": "In our tests of r²SCAN on semiconductors and insulators without moments, the bulk modulus was typically 6% from the measured one (167 crystals), and the shear modulus 4%, mostly too high (57)."}, "notes": ["The constants are the independent ones, in Voigt's notation, with x along a and y in the plane of a and b.", "The first three moduli are a polycrystal's, as Hill's means of Reuss's and Voigt's bounds, and they give the sound speeds and the Debye temperature. The hydrostatic bulk modulus is a single crystal's, in the limit of zero pressure. The minimum conductivity is Cahill's estimate of what vibrations alone would carry in the same solid fully disordered, at high temperature, and isn't the crystal's.", "An elastically stable crystal can still have unstable vibrations.", "The remaining notes are on the crystal's structure and ground state.", "The gap in r²SCAN is typically 20 to 30% too narrow, by our tests."], "structure": {"cell": {"a": 8.369, "b": 12.365, "c": 11.375, "beta": 90.69}, "sites": [["K", "2a", 0, 0, 0], ["K", "2a", 0, 0.4043, 0], ["K", "2b", 0, 0.4289, 0.5], ["K", "2b", 0, 0.9412, 0.5], ["K", "4c", 0.0535, 0.6289, 0.7549], ["K", "4c", 0.2256, 0.9272, 0.7504], ["Ba", "4c", 0.0087, 0.1853, 0.2741], ["Ge", "4c", 0.1976, 0.7065, 0.024], ["Ge", "4c", 0.1949, 0.6983, 0.4671], ["Ge", "4c", 0.2219, 0.8836, 0.2409], ["O", "2a", 0, 0.6511, 0], ["O", "2b", 0, 0.6463, 0.5], ["O", "4c", 0.0732, 0.4028, 0.7478], ["O", "4c", 0.1002, 0.993, 0.2608], ["O", "4c", 0.1536, 0.7791, 0.3377], ["O", "4c", 0.173, 0.8352, 0.0957], ["O", "4c", 0.2003, 0.0865, 0.5773], ["O", "4c", 0.2127, 0.1137, 0.8837], ["O", "4c", 0.2165, 0.2376, 0.1091], ["O", "4c", 0.2309, 0.2785, 0.4212]], "relaxed_in": "r²SCAN", "starting_structure": "a measured one from the Crystallography Open Database"}, "values": {"bulk_modulus_GPa": 50.1, "shear_modulus_GPa": 24.7, "young_modulus_GPa": 63.7, "poisson_ratio": 0.29, "elastically_stable": true, "elastic_constants_GPa": {"C11": 81.8, "C12": 33.1, "C13": 36.7, "C22": 91.0, "C23": 31.0, "C33": 77.7, "C44": 23.3, "C55": 28.3, "C66": 23.6, "C15": -3.5, "C25": 4.2, "C35": -5.4, "C46": -0.9}, "density_g_per_cm3": 3.7, "hydrostatic_bulk_modulus_GPa": 50.0, "bulk_modulus_bounds_GPa": [50.0, 50.2], "shear_modulus_bounds_GPa": [24.4, 25.0], "universal_anisotropy_index": 0.13, "bulk_over_shear_modulus": 2.03, "young_moduli_along_x_y_z_GPa": [59.9, 71.8, 57.0], "linear_compressibilities_along_x_y_z_per_TPa": [6.48, 6.01, 7.5], "longitudinal_sound_speed_km_per_s": 4.74, "transverse_sound_speed_km_per_s": 2.58, "mean_sound_speed_km_per_s": 2.88, "debye_temperature_K": 332, "minimum_lattice_thermal_conductivity_W_per_m_K": 0.82}, "ground_state": {"method": "r²SCAN", "program": "dft", "energy_above_hull_meV_per_atom": 5, "magnetic_order": "none"}, "run_times": {"this_property": ["r²SCAN relaxation in a fixed cell for the elastic constants, 9 runs (34 atoms, 32 k-points): from 35 s (4 steps) to 93 s (7 steps) on 16 vCPUs (AMD EPYC), summing to 9.9 min."]}}